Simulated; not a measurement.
{"formula": "Na2CdGe2S6", "space_group": "Cc", "property": "relaxed structure and ground state", "method": {"name": "r²SCAN+D3", "program": "dft", "in_general": "The crystal is relaxed with density functional theory in a plane-wave PAW code, using r²SCAN+D3, with spin. That is r²SCAN, a meta-GGA functional, with the D3(BJ) correction for dispersion forces. DFT starts from a learned potential's guess (PET-MAD or PET-OMat) where that lies near the starting structure, and from the starting structure too where the guess goes far. A few collinear magnetic orders are tried wherever a moment survives, and the relaxation keeps the starting symmetry unless such an order lowers it. All this is at 0 K, for perfectly ordered crystals, without zero-point energy, spin–orbit coupling or a Hubbard U. D3 adds an attraction between pairs of atoms, whose strength goes by their elements and their numbers of neighbours. It is used with Becke–Johnson damping and without its three-body term. D4 has one, but its pair terms differ too, since they depend on charges and have other fitted numbers. In the binding between layers, chains or molecules, that difference outweighed the triples in about half of 38 crystals that we compared. For some elements the pairs' strength can change abruptly with the number of neighbours, which put steps of up to 75 meV per atom in the energies of their measured crystals as we scaled the cells. Such steps turned up with Cr, Mn, Fe, Co, Ni, Ge, Mo, Tc, Ru, Pd, In, Sn, W, Re, Tl and Pb, though seldom with some of them."}, "notes": ["The dispersion term of r²SCAN+D3 can change abruptly with an atom's number of neighbours. As we scaled measured crystals' cells, this put steps of up to 5 meV per atom in the energies of some with Ge. We didn't check this crystal or its elements' references for such a step. One could make its cell and energy wrong."], "structure": {"cell": {"a": 7.222, "b": 12.607, "c": 11.547, "beta": 98.49}, "sites": [["Na", "4a", 0, 0.007, 0], ["Na", "4a", 0.1116, 0.3022, 0.6353], ["Cd", "4a", 0.1722, 0.2513, 0.2903], ["Ge", "4a", 0.0475, 0.6391, 0.5114], ["Ge", "4a", 0.3565, 0.0239, 0.764], ["S", "4a", 0.0937, 0.0565, 0.2751], ["S", "4a", 0.1185, 0.4339, 0.8455], ["S", "4a", 0.3123, 0.3426, 0.1272], ["S", "4a", 0.3475, 0.1873, 0.8177], ["S", "4a", 0.3771, 0.2827, 0.4853], ["S", "4a", 0.3916, -0.0007, 0.574]], "relaxed_in": "r²SCAN+D3", "starting_structure": "a measured one from the Crystallography Open Database", "before_relaxation": {"space_group": "Cc", "cell": {"a": 7.312, "b": 12.672, "c": 11.528, "beta": 98.87}, "sites": [["Na", "4a", 0, 0.0115, 0], ["Na", "4a", 0.1003, 0.3, 0.6318], ["Cd", "4a", 0.1667, 0.2487, 0.2923], ["Ge", "4a", 0.0409, 0.6372, 0.5148], ["Ge", "4a", 0.3569, 0.0246, 0.7662], ["S", "4a", 0.0958, 0.0547, 0.2756], ["S", "4a", 0.1126, 0.4341, 0.8487], ["S", "4a", 0.3017, 0.3436, 0.1314], ["S", "4a", 0.3496, 0.1869, 0.8219], ["S", "4a", 0.3713, 0.2794, 0.4874], ["S", "4a", 0.3872, 0.0006, 0.5772]]}}, "values": {"volume_Å3_per_atom": 23.64, "density_g_per_cm3": 3.17, "formation_energy_eV_per_atom": -0.824, "band_gap_eV": 2.81, "least_direct_gap_eV": 2.83, "magnetic_order": "none"}, "measured": ["Measured at an unlisted temperature: a = 7.312 Å, b = 12.672 Å, c = 11.528 Å and β = 98.87° (Li et al., Dalton Transactions, 2017; COD 7041835). The relaxed volume is 1.5% smaller. In the measured cell, the relaxed fractional coordinates put every atom within 0.08 Å of its measured place."], "notes_on_the_results": {"notes": ["Relaxed Na₂CdGe₂S₆: space group Cc, 22 atoms in the primitive cell, 23.64 Å³ per atom, 3.17 g/cm³", "Neighbours: Na1 has 6 S at 2.79 to 3.21 Å. Na2 has 5 S at 2.78 to 2.98 Å. Cd has 4 S (1 at 2.52, 1 at 2.53 and 2 at 2.54 Å) [CdS₄ tetrahedron, angles 96 to 120°]. Ge1 and Ge2 have 4 S at 2.15 to 2.29 Å [GeS₄ tetrahedron, angles 97 to 115°]. S1 and S3 have 1 Ge at 2.17 to 2.18 Å, 1 Cd at 2.52 to 2.54 Å and 2 Na at 2.82 to 3.21 Å. S2 and S6 have 2 Ge at 2.25 to 2.29 Å (106 to 109° apart) and 2 Na at 2.83 to 3.19 Å. S4 has 1 Ge at 2.15 Å, 1 Cd at 2.53 Å (Ge–S–Cd 101°) and 1 Na at 2.89 Å. S5 has 1 Ge at 2.18 Å, 1 Cd at 2.54 Å and 2 Na at 2.78 and 2.79 Å. The shortest Cd–Ge distance is 3.50 Å, Ge–Ge 3.62 Å, Na–Ge 3.71 Å and Na–Cd 3.93 Å.", "Formation energy: −0.824 eV per atom, from bcc Na (space group Im-3m), hcp Cd (space group P6_3/mmc), Ge (space group Fd-3m) and orthorhombic S₈ (space group Fddd).", "Magnetism: no moments survive from a start with parallel spins.", "Band gap (r²SCAN+D3): 2.81 eV, indirect, from Γ to a point near k = (0.09, 0, −0.42). At their nearest, the two edges' k-points lie 0.23 Å⁻¹ apart. The least direct gap is 2.83 eV, at Γ. Here k is in the reciprocal axes of the conventional cell."]}, "run_times": {"this_calculation": ["The learned potential PET-MAD, first guess at the structure, which DFT may not use (22 atoms): 12 s on 4 vCPUs (AMD EPYC).", "r²SCAN+D3 single point, 2 runs (22 atoms): 10 s (24 k-points, spin-polarised) and 24 s (75 k-points) on 16 vCPUs.", "r²SCAN+D3 relaxation (22 atoms, 24 k-points, 7 steps): 20 s on 16 vCPUs (Intel Xeon).", "r²SCAN+D3 single point with band energies (22 atoms, 24 k-points, bands at 67 k-points): 36 s on 16 vCPUs (Intel Xeon).", "r²SCAN+D3 single point with band energies (22 atoms, 24 k-points, bands at 6 k-points): 15 s on 4 vCPUs (AMD EPYC).", "s-dftd3, D3 dispersion energies at several volumes (22 atoms): 2 s on 4 vCPUs (AMD EPYC).", "Together these used 26 vCPU-minutes."]}}